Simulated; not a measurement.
{"formula": "RbK2GdTa2O8", "space_group": "P-3m1", "property": "magnetic ordering temperature, exchange couplings and magnons", "method": {"name": "r²SCAN fit to collinear orders' energies, with a classical Monte Carlo", "program": "The DFT code and UppASD 6.0.2", "known_error": "Our tests had too few crystals with such spins to give its error."}, "notes": ["These values belong to the calculated collinear order, which may well not be the real one, and another order would have others.", "The couplings are from the energies of collinear orders, with the relaxed crystal held. 6 runs were made, in cells of up to 28 atoms. The k-meshes have 18 to 36 points.", "The model leaves out anisotropy, which can hold a collinear order against a small gain.", "The Curie–Weiss temperature is much rougher than an ordering temperature, and can have the wrong sign where couplings compete.", "A coupling's neighbours are the number of such pairs that an atom of its first site has, on average.", "With the same couplings, quantum spins S would have mean-field and Curie–Weiss temperatures (S + 1)/S times as large as these classical ones.", "The model leaves out the spins' dipolar energy, which matters where they order at a few kelvin.", "The values leave out spin–orbit coupling.", "The remaining notes are on the crystal's structure and ground state.", "In a wide-gap oxide of Ti, V, Nb, Ta, Mo or W, the gap in r²SCAN is typically 0 to 15% below the measured edge of absorption, by our tests.", "r²SCAN can choose the wrong magnetic order, or give one to a crystal that really has none."], "caution": "Some of these results are doubtful; see the notes after them.", "structure": {"cell": {"a": 6.171, "c": 7.725}, "sites": [["Rb", "1a", 0, 0, 0], ["K", "2d", "1/3", "2/3", 0.3271], ["Gd", "1b", 0, 0, 0.5], ["Ta", "2d", "1/3", "2/3", 0.7696], ["O", "2d", "1/3", "2/3", 0.0032], ["O", "6i", 0.1714, 0.8286, 0.6785]], "relaxed_in": "r²SCAN", "starting_structure": "a calculated one from the Open Quantum Materials Database"}, "values": {"curie_temperature_K": null, "mean_field_temperature_K": null, "curie_weiss_temperature_K": -1.0, "model_keeps_the_order": false, "magnon_bandwidth_meV": null, "mean_spins_with_what_they_induce_μB": {"Gd": 7.0}, "chief_couplings": [{"pair": "Gd–Gd", "distance_Å": 6.17, "neighbours": 6, "J_meV": -0.04}]}, "ground_state": {"method": "r²SCAN", "program": "dft", "energy_above_hull_meV_per_atom": 47, "magnetic_order": "ferromagnetic", "kind_of_order_is_decided_in_this_method": false}, "notes_on_the_results": {"notes": ["They are fitted to E = −Σ J e·e over pairs of unit vectors, so a positive J favours parallel spins. There are 2 couplings, out to 7.7 Å, which take in those of longer bonds. Of the couplings, 1 is too small to tell from none, and taken as none. The fit misses the energies by 0.00 meV per spin, where those energies span 0.18 meV per spin. One of the orders lies 0.18 meV per spin below the calculated order.", "All of one atom's couplings add up to: Gd −0.27 meV.", "Cooled in UppASD, the model ends in a spiral or canted state, 0.20 meV per spin below this order. In that state the Gd–Gd pairs at 6.17 Å that are parallel in this order have a mean cosine of −0.50.", "In a classical Monte Carlo (UppASD) the cooled state orders at 0.16 K, against 0.52 K in mean field. Since that state isn't the collinear order that was calculated, neither of its temperatures is given as a value. In one direction its order has next to no stiffness, since its layers or chains are hardly coupled or since couplings cancel, and a lone layer or chain of such spins never quite orders. So the Monte Carlo's figure is only an estimate: the temperature at which the order spreads across the finite sample that was simulated, or across one of its layers. Whether and where the real crystal orders would depend on its anisotropy and on quantum fluctuations, which are left out.", "The remaining notes are on the crystal's structure and ground state.", "The magnetic order is undecided, since the lowest states are too close to rank with confidence."]}, "run_times": {"this_property": ["r²SCAN single point, 6 runs (28 atoms, spin-polarised): from 7 s to 8 s (both of those: 18 k-points) on 16 vCPUs (AMD EPYC), summing to 45 s.", "UppASD, classical Heisenberg Monte Carlo temperature scan with the model's ground state (1 spin and 3 couplings per cell, supercells of some thousands of spins): 46 s on 16 vCPUs (AMD EPYC).", "Together these used 24 vCPU-minutes."]}}